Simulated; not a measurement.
{"formula": "Ba2Cu3MgF14", "space_group": "P-1", "property": "effective masses", "method": {"name": "r²SCAN without spin–orbit coupling or phonons, as the bare bands' conductivity masses, averaged over each edge's carriers at 300 K", "program": "The DFT code and BoltzTraP2 26.3.1"}, "notes": ["A carrier's mass is the harmonic mean over directions.", "The distance to the next band is the least at one k-point, among the states within 0.1 eV of the edge.", "The moments are held in their order, which a real crystal may have lost at 300 K. Another order, even of nearly the same energy, can halve or double a heavy mass.", "Values are capped at 50 mₑ. A heavier mass is only rough, and the interpolation's noise can make it far too light.", "The remaining notes are on the crystal's structure and ground state.", "r²SCAN can choose the wrong magnetic order, or give one to a crystal that really has none."], "caution": "Some of these results are doubtful; see the notes after them.", "values": {"electron_mass_mₑ": 23, "electron_masses_by_direction_mₑ": {"along a": 8.0, "at 5° from the normal to the ac plane": "over 50", "at 3° from the normal to the ab plane": "over 50"}, "electron_density_of_states_mass_mₑ": 12, "effective_density_of_conduction_states_at_300_K_per_cm3": 9.8e+20, "distance_to_the_next_conduction_band_of_its_spin_eV": 0.07, "hole_mass_mₑ": "over 50", "hole_masses_by_direction_mₑ": {"at 16° from b": "over 50", "at 24° from the normal to the bc plane": "over 50", "at 18° from c": "over 50"}, "hole_density_of_states_mass_mₑ": 22, "effective_density_of_valence_states_at_300_K_per_cm3": 2.6e+21, "distance_to_the_next_valence_band_of_its_spin_eV": 0.0}, "structure": {"cell": {"a": 5.192, "b": 7.256, "c": 14.286, "alpha": 91.52, "beta": 89.59, "gamma": 110.06}, "sites": [["Ba", "2i", 0.2489, 0.6177, 0.3792], ["Ba", "2i", 0.369, 0.6234, 0.8808], ["Cu", "1a", 0, 0, 0], ["Cu", "1b", 0, 0, 0.5], ["Cu", "2i", 0.3718, 0.7656, 0.1273], ["Cu", "2i", 0.3924, 0.77, 0.6267], ["Mg", "2i", 0.0539, 0.9865, 0.7496], ["F", "2i", 0.0103, 0.9009, 0.377], ["F", "2i", 0.0818, 0.7787, 0.2087], ["F", "2i", 0.0913, 0.7546, 0.5449], ["F", "2i", 0.1073, 0.1116, 0.1217], ["F", "2i", 0.1258, 0.6889, 0.7243], ["F", "2i", 0.1751, 0.5091, 0.0857], ["F", "2i", 0.2332, 0.8514, 0.0192], ["F", "2i", 0.3204, 0.2285, 0.2898], ["F", "2i", 0.3232, 0.5071, 0.5904], ["F", "2i", 0.3395, 0.2531, 0.9534], ["F", "2i", 0.3797, 0.1588, 0.4816], ["F", "2i", 0.391, 0.9868, 0.8359], ["F", "2i", 0.4109, 0.0232, 0.661], ["F", "2i", 0.4733, 0.3391, 0.777]], "relaxed_in": "r²SCAN", "starting_structure": "a calculated one from the Materials Project"}, "ground_state": {"method": "r²SCAN", "program": "dft", "energy_above_hull_meV_per_atom": 26, "magnetic_order": "antiferromagnetic"}, "notes_on_the_results": {"notes": ["Electrons: 7.97 mₑ along a, 520 at 5° from the normal to the ac plane and 1100 at 3° from the normal to the ab plane, with a harmonic mean of 23.4. Their density-of-states mass, with all bands and valleys, is 11.5 mₑ. At the edge's own wavevector, the next band of its spin lies 0.10 eV higher. Among the states within 0.1 eV of the edge, that vertical distance falls to about 0.07 eV.", "Holes: 340 mₑ at 16° from b, 780 at 24° from the normal to the bc plane and 1100 at 18° from c, with a harmonic mean of 580. Their density-of-states mass, with all bands and valleys, is 21.9 mₑ. At the edge's own wavevector, the next band of its spin lies 0.01 eV lower. Among the states within 0.1 eV of the edge, that vertical distance falls to zero.", "The gap of these bands, 0.40 eV, is well under HSE06's, 1.95, but HSE06 can overstate the gaps of such compounds, so either may be the nearer.", "The real crystal may be a metal, without these band edges.", "The magnetic cell is twice as large as the crystal's primitive cell. That folds the bands, so the next band can be the same one, brought from another wavevector.", "The remaining notes are on the crystal's structure and ground state.", "Started from a learned potential's guess instead, DFT relaxes the crystal into another form, with space group C2/c and 12.91 Å³ per atom, which is 5 meV per atom lower, and which the energy above the hull doesn't count.", "Without a U, the gap in r²SCAN of a compound with moments on an open d shell can be several times too narrow."], "on_the_method": {"known_error": "We have no test on magnets or on bands as narrow as its electrons' and holes', whose masses depend strongly on the functional, and whose real carriers often hop as small polarons."}}, "run_times": {"this_property": ["r²SCAN single point with band energies, 10 runs (80 atoms, 64 k-points, spin-polarised): from 2.4 min (bands at 1 k-point) to 6.9 min (bands at 108 k-points) on 16 vCPUs (AMD EPYC), summing to 55 min.", "BoltzTraP2, band interpolation and Boltzmann transport (80 atoms, 18 bands, 199 irreducible k-points): 4 s on 4 vCPUs (AMD EPYC).", "Together these used 15 vCPU-hours."]}}